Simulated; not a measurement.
{"what": "The passage of one Ca atom through monolayer 1H-WSe₂ with no defect.", "series": ["Metals through monolayer 1H-WSe₂ with no defect (the metal changes)", "Ca through openings in monolayer 1H-WSe₂ (the opening changes)", "Ca through sheets with no defect (the sheet changes)"], "method": "Plane-wave PAW DFT in our DFT code, with a smooth cutoff about 450 eV, Gaussian smearing of 0.01 eV, a dipole correction and a search for lower electronic states at each minimum and top. Structures, and every value that names no other method, are from r²SCAN+rVV10 on Γ alone, at its own lattice constant. The values of HSE06+rVV10, rev-vdW-DF2, RPBE are single points at those structures, and not their own minima or saddles. HSE06's rVV10 has our DFT code's own fitted damping. RPBE has no dispersion. Each value under energies includes the change that r²SCAN+rVV10 gave on a Γ-centred 3×3 k-mesh. The periodic cell is neutral, with one guest, and the sheet free-standing, with no substrate, metal film or field. Energies are static, with no zero-point or thermal terms, and with collinear spin and no spin–orbit coupling.", "search": "The learned potential PET-MAD-S 1.6 proposed the structures: it dropped the atom on up to ten spots of each face (or of one, where they're alike) and put it at 16 random places in the sheet, all within 2.5 Å of the cell's middle, and relaxed 13 ways through, of which 2 had their minima relaxed in DFT. The minima and tops given here were then relaxed in r²SCAN+rVV10, with every atom free and the cell fixed, the tops by a climbing elastic band. The atom was also dropped on any of the usual sites that those lacked in r²SCAN+rVV10 itself. The path is the lowest over all those hops, which may be joined through copies by symmetry. Hops that looked far lower than the highest weren't climbed. No path was tried on which the atom stays behind in place of one of the sheet's, so a lower route may exist. The landings and the path were chosen on the coarser k-mesh. In choosing the deepest minimum, one more within 0.15 eV of the lowest was also compared on the finer one.", "lab_check": "The barriers are unchecked, as we found no measured one for a metal's passage through a known opening. Against related measurements, mostly on supported sheets or bulk crystals, r²SCAN+rVV10 missed two of our marks. Taking a top under the free atom's energy plus 0.3 eV as passable, it gave 4 of 5 reported outcomes (3 of them inferred with DFT's help), but not the only one that was blocked, Au at bilayer silica. For K on graphene it gave a binding 46% (0.46 eV) stronger, and a height just over 7% lower, than those on graphite, against marks of 25% and 7%. It met our marks on 6 bond lengths in graphene's holes (1.2% off on average; 4 are EXAFS fits of N-doped carbon powders) and on adatoms' sites and magnetism (5 of 6 right, but not Co's site).", "known_errors": "The search can miss a lower path or minimum. A second one, with other random starts and twice the effort, moved 5 of 58 random cases' barriers by over 0.1 eV: one down by 0.4 eV (53%), and four up by 8 to 14%. Another learned potential led DFT to a barrier over 0.1 eV lower in 2 of 27 (by 4 to 5%), and to such a deeper minimum in 1 of 28 (by 7% of its binding). Cells about twice as large moved 10 barriers by 0.05 eV on average (1.5% of their mean, but 45% of the smallest), and their binding energies by up to 7%, though the cases that depend most on the k-mesh weren't among them. In 4 cases VASP, on the same structures, differed by up to 0.02 eV in the barrier (at most 8%) and up to 0.13 eV in the binding energy (29% of that one).", "definitions": "A minimum counts if the guest has pulled none of the sheet's atoms from its place, or else only where no other was found. A landing is the lowest such one that an atom dropped from that side relaxed into, which can lie within the sheet, or at which the proposed paths stopped at over 2.2 Å from the middle on that side, if the way from there has the same top. A barrier is the path's top over that landing, so it leaves out the energy to get away again afterwards. The binding energy is the free atom's and the empty sheet's, less that of the deepest minimum that counts, which needn't lie on the path. A height is over the sheet's middle plane, as that lies about the atom. The solid metal is fcc Ca.", "empty_sheet": {"cell": "W27Se54", "unstrained_lattice_constant_A": 3.299, "faces_are_alike": true, "widest_straight_channel_radius_to_the_nuclei_A": 1.9, "cell_moment_muB": {"r²SCAN+rVV10": 0.0, "HSE06+rVV10": 0.0, "rev-vdW-DF2": 0.0, "RPBE": 0.0}, "highest_filled_and_lowest_empty_level_from_the_upper_vacuum_eV": {"r²SCAN+rVV10": [-5.34, -3.64], "HSE06+rVV10": [-5.56, -3.5]}}, "free_atom_moment_muB": {"r²SCAN+rVV10": 0.0, "HSE06+rVV10": 0.0, "rev-vdW-DF2": 0.0, "RPBE": 0.0}, "energies": {"barrier_from_above_eV": {"r²SCAN+rVV10": 4.41, "HSE06+rVV10": 4.37, "rev-vdW-DF2": 4.34, "RPBE": 4.65}, "binding_energy_eV": {"r²SCAN+rVV10": 0.97, "HSE06+rVV10": 0.75, "rev-vdW-DF2": 0.65, "RPBE": 0.06}, "top_over_the_free_atom_eV": {"r²SCAN+rVV10": 3.44, "HSE06+rVV10": 3.62, "rev-vdW-DF2": 3.7, "RPBE": 4.59}, "deepest_minimum_over_the_solid_metal_eV": {"r²SCAN+rVV10": 1.27}, "top_over_the_solid_metal_eV": {"r²SCAN+rVV10": 5.67}}, "agreement": {"barrier_from_above": "The 4 functionals span 0.31 eV (7% of r²SCAN+rVV10's value), and agree on the sign.", "binding_energy": "The 4 functionals span 0.91 eV (94% of r²SCAN+rVV10's value), and agree on the sign.", "top_over_the_free_atom": "The 4 functionals span 1.15 eV (33% of r²SCAN+rVV10's value), and agree on the sign."}, "rates": {"about": "log₁₀ of the passages a second of an atom at the upper landing, by Arrhenius's law with an assumed, and not calculated, attempt frequency of 10¹³ per second. It leaves out getting away on the far side, and the atom's leaving by easier ways.", "at_100_C": {"r²SCAN+rVV10": -46.6, "HSE06+rVV10": -46.0, "rev-vdW-DF2": -45.6, "RPBE": -49.8, "spread_in_decades": 4.2}, "at_400_C": {"r²SCAN+rVV10": -20.0, "HSE06+rVV10": -19.7, "rev-vdW-DF2": -19.5, "RPBE": -21.8, "spread_in_decades": 2.3}}, "landing_from_above": {"height_A": 3.78, "nearest_neighbours_A": {"Se": [2.9, 2.9, 2.9]}, "guest_hirshfeld_moment_muB": 0.67, "guest_bader_charge_e": 0.99, "largest_move_of_a_sheet_atom_A": 0.06, "cell_moment_muB": {"r²SCAN+rVV10": 0.0, "HSE06+rVV10": 0.0, "rev-vdW-DF2": 0.0, "RPBE": 0.0}, "about_the_moments": "On the finer k-mesh r²SCAN+rVV10 gives the cell 0.44 μB, so these moments, and the splitting of any levels, come partly from the coarser one.", "highest_filled_and_lowest_empty_level_from_the_upper_vacuum_eV": {"r²SCAN+rVV10": [-3.45, -3.36], "HSE06+rVV10": [-3.56, -3.25]}}, "top_of_the_path": {"height_A": 0.8, "nearest_neighbours_A": {"Se": [2.45, 2.7, 2.77, 2.78], "W": [2.57, 3.06, 3.06]}, "guest_hirshfeld_moment_muB": 0.0, "guest_bader_charge_e": 1.22, "sheet_bonds_opened": ["Se–W from 2.53 to 5.00 Å", "Se–W from 2.53 to 3.99 Å"], "sheet_bonds_made": ["Se–W from 4.16 to 2.62 Å", "Se–W from 4.16 to 2.62 Å"], "largest_move_of_a_sheet_atom_A": 1.68, "cell_moment_muB": {"r²SCAN+rVV10": 0.0, "HSE06+rVV10": 0.0, "rev-vdW-DF2": 0.0, "RPBE": 0.0}, "highest_filled_and_lowest_empty_level_from_the_upper_vacuum_eV": {"r²SCAN+rVV10": [-4.74, -4.33], "HSE06+rVV10": [-4.97, -4.25]}, "energy_of_bending_the_sheet_alone_eV": 6.98}, "path": {"about": "From above to below, in r²SCAN+rVV10, without the finer mesh. Energies count from the landing from above, and the images' include the smearing's entropy.", "steps": [{"minimum_eV": 0.0, "height_A": 3.78, "nearest_neighbours_A": {"Se": [2.9, 2.9, 2.9]}}, {"hop": "climbed", "top_eV": 4.43, "images_height_A": [3.78, 3.04, 2.08, 0.8, -0.2, -1.0, -2.35, -3.17, -3.78], "images_eV": [0.0, 1.85, 3.33, 4.43, 4.39, 4.41, 3.14, 1.36, 0.0], "images_cell_moment_muB": [0.0, 2.0, 0.0, 0.0, 0.0, 0.0, 0.0, 2.0, 0.0]}, {"minimum_eV": 0.0, "height_A": -3.78, "nearest_neighbours_A": {"Se": [2.9, 2.9, 2.9]}}], "higher_paths_tops_eV": [5.56]}, "structures": {"about": "Cartesian positions in Å, from r²SCAN+rVV10, of the guest and of 24 of the sheet's atoms about its way.", "cell": [[14.846, 8.572, 0.0], [-14.846, 8.572, 0.0], [0.0, 0.0, 17.0]], "empty": ["W 3.30 1.90 0.00", "Se -3.30 3.81 1.67", "Se -3.30 3.81 -1.67", "W 0.00 1.90 0.00", "Se 1.65 0.95 1.67", "Se 1.65 0.95 -1.67", "W -1.65 4.76 0.00", "Se 0.00 3.81 1.67", "Se 0.00 3.81 -1.67", "W 1.65 4.76 0.00", "W 0.00 -3.81 0.00", "W -1.65 -0.95 0.00", "Se 0.00 -1.90 1.67", "Se 0.00 -1.90 -1.67", "W 1.65 -0.95 0.00", "Se 3.30 -1.90 1.67", "Se 3.30 -1.90 -1.67", "Se -3.30 -1.90 1.67", "Se -3.30 -1.90 -1.67", "Se -4.95 0.95 1.67", "Se -4.95 0.95 -1.67", "W -3.30 1.90 0.00", "Se -1.65 0.95 1.67", "Se -1.65 0.95 -1.67"], "landing_from_above": ["Ca 0.00 1.90 3.82", "W 3.32 1.94 0.01", "Se -3.33 3.82 1.69", "Se -3.31 3.81 -1.67", "W 0.00 1.91 0.05", "Se 1.70 0.92 1.68", "Se 1.64 0.96 -1.62", "W -1.69 4.76 0.01", "Se 0.00 3.87 1.68", "Se 0.00 3.80 -1.62", "W 1.69 4.76 0.01", "W 0.00 -3.81 0.00", "W -1.63 -0.99 0.01", "Se 0.00 -1.94 1.69", "Se 0.00 -1.91 -1.67", "W 1.63 -0.99 0.01", "Se 3.31 -1.92 1.66", "Se 3.29 -1.90 -1.66", "Se -3.31 -1.92 1.66", "Se -3.29 -1.90 -1.66", "Se -4.97 0.95 1.66", "Se -4.94 0.96 -1.66", "W -3.32 1.94 0.01", "Se -1.70 0.92 1.67", "Se -1.64 0.96 -1.62"], "top_of_the_path": ["Ca -0.60 1.55 0.97", "W 3.71 1.65 -0.04", "Se -3.32 3.79 1.75", "Se -3.29 3.70 -1.55", "W 1.45 2.75 0.00", "Se 1.98 0.88 1.73", "Se 1.76 0.87 -1.61", "W -1.70 4.85 0.07", "Se 0.11 4.13 1.73", "Se -0.01 3.94 -1.62", "W 1.64 5.24 -0.04", "W -0.02 -3.78 0.04", "W -1.84 -1.13 0.17", "Se -0.02 -1.92 1.75", "Se -0.08 -1.84 -1.55", "W 1.70 -1.04 0.07", "Se 3.40 -1.96 1.69", "Se 3.31 -1.92 -1.66", "Se -3.53 -2.11 1.73", "Se -3.38 -1.95 -1.64", "Se -5.24 0.86 1.73", "Se -5.02 0.91 -1.64", "W -3.55 1.83 0.17", "Se -2.41 0.51 2.25", "Se -1.80 0.87 -1.36"]}, "run_times": ["relaxation with r²SCAN+rVV10 in our DFT code (3 atoms): 8 s on 8 vCPUs (AMD EPYC).", "starting structures, relaxed by the learned potential PET-MAD-S 1.6 (81 atoms): 38 s on 4 vCPUs (AMD EPYC).", "r²SCAN+rVV10 relaxations in our DFT code, with searches for lower electronic states, 7 runs (81 to 82 atoms): 138 to 1,401 s each on 16 vCPUs (AMD EPYC, Intel Xeon).", "a search for resting places and paths, by the learned potential PET-MAD-S 1.6 (82 atoms): 1,695 s on 8 vCPUs (AMD EPYC).", "r²SCAN+rVV10 climbing elastic band in our DFT code, with a search for lower electronic states at its top, 3 runs (82 atoms): 2,178 to 3,112 s each on 16 vCPUs (AMD EPYC, Intel Xeon).", "single points in our DFT code, with searches for lower electronic states, by r²SCAN+rVV10, rev-vdW-DF2, RPBE, 5 runs (1 to 82 atoms): 50 to 5,137 s each on 16 vCPUs (AMD EPYC, AMD EPYC 9755, Intel Xeon).", "HSE06+rVV10 single point in our DFT code, started from r²SCAN+rVV10's, with searches for lower electronic states, 2 runs (82 atoms): 66 to 78 s each on one H200.", "single points in our DFT code, with searches for lower electronic states, by r²SCAN+rVV10 (81 atoms): 438 s on 16 vCPUs (Intel Xeon).", "HSE06+rVV10 single point in our DFT code, started from r²SCAN+rVV10's, with searches for lower electronic states, 2 runs (1 to 81 atoms): 21 to 42 s each on one H100.", "r²SCAN+rVV10 relaxation of the solid metal in our DFT code (1 atoms): 23 s on 8 vCPUs (AMD EPYC)."]}